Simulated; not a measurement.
{"fragment": "CH2CHCHCHCHCH", "formula": "C6H7", "face": "Cu(111)", "about": "Part of a network of reactions for the thermal atomic layer deposition of Cu on itself. The slab was cut from the crystal at rev-vdW-DF2's lattice (a = 3.608 Å), and is 6.2 Å thick, with its lowest 50% of atoms held. In rev-vdW-DF2's tests of this slab with Cl, CO and an adatom, a finer k-mesh than the energies' moved an energy of adsorption by up to 0.02 eV (1.4%), a wider cell (where the site was the same) by 0.03 eV (2.2%), and more held layers by 0.04 eV (3.0%), where the percentages are of those energies' mean size.", "method": "Plane-wave PAW DFT. rev-vdW-DF2 made the structures and vibrations, from starts that learned potentials proposed, and r²SCAN+rVV10, optB88-vdW and RPBE are single points on those structures. optB88-vdW is close kin to rev-vdW-DF2, so their agreement shows little, and RPBE has no dispersion, so it binds large fragments too weakly. A star marks what is adsorbed. Each fragment is alone in its cell on a clean face, where a film that grows is crowded and rough. Energies are electronic, with no zero-point energy unless they say so. The slab is Cu64, with its lowest 32 atoms held, in a cell of 0.90 nm² by 22.5 Å, with a dipole correction. Its k-mesh is 2×2 shifted for structures and 4×4 shifted for energies, which are extrapolated from a Gaussian smearing of 0.2 eV. Each energy had a search for lower electronic states. rev-vdW-DF2's also tested for a magnet, and the other methods have spin only where it found one. Free molecules and solids were relaxed in rev-vdW-DF2 too, in cells and meshes of their own, and each method has one cutoff for them and the slab. Atoms count as bonded within 1.22 times the sum of their covalent radii plus 0.1 Å, and hollows of different stacking aren't told apart. Wavenumbers are with the slab held still, so by the reduced mass the stretch of a bond to one of its atoms is too low, by up to about half where that atom is much the lighter.", "search": "The learned potential PET-MAD relaxed 112 starts, which were made by docking it at random sites. It then tried 96 changes to the lowest. Another learned potential relaxed 144 more starts. DFT relaxed 5 of the proposed structures.", "known_errors": ["Against 9 binding energies of H, O and small molecules on Ru, Rh and Ir, derived from measurements, the mean absolute error was 0.33 eV (29% of the mean size) in rev-vdW-DF2, 0.49 (43%) in r²SCAN+rVV10, 0.33 (29%) in optB88-vdW and 0.29 (25%) in RPBE. In rev-vdW-DF2, all of them were too strong. RPBE's error is mostly that of NH₃ and two alkanes, which it binds too weakly or not at all. In rev-vdW-DF2, 7 differences between them of over 0.2 eV (0.61 on average) were 25% off, and 100% had the right sign. So rev-vdW-DF2 missed our pass mark (0.2 eV and 25%, with differences under 50% off and 85% right in sign). Trends between faces are barely tested. No measured case had a halogen, a precursor or a large ligand, or was on Mo or a compound.", "A random 75 early fragments were searched again, about three times as hard and from another seed. In rev-vdW-DF2 that found a state over 0.1 eV lower (3% of a mean formation energy) in 6 of them, by at most 0.8 eV. The larger ones among them had had about 50 to 65 starts on PET-MAD, where later ones have 112."], "first_starts_that_became_something_else_on_PET-MAD": {"cyclo[CH(CH2)CHCHCHCH]*": 6, "cyclo[CH2CHCHCHCHCH]*": 4, "cyclo[CH(CHCH2)CHCHCH]*": 2, "cyclo[CH(CHCHCH)CH2CH]*": 1}, "formation_energy_eV": {"reaction": "6 CH4(g) → CH2CHCHCHCHCH* + 8.5 H2(g)", "rev-vdW-DF2": 6.89, "r²SCAN+rVV10": 7.19, "optB88-vdW": 6.89, "RPBE": 9.12, "range": "2.23 eV, 30% of their mean size (0.30 eV without RPBE)", "signs": "agree"}, "in_rev-vdW-DF2": {"bonded": "C to 3 Cu; C to 1 Cu (×5)", "bonds_to_the_slab_Å": {"C1–Cu(s)": [1.98, 2.17, 2.26], "C3–Cu(s)": [2.25], "C5–Cu(s)": [2.31], "C7–Cu(s)": [2.17], "C9–Cu(s)": [2.29], "C11–Cu(s)": [2.23]}, "own_bonds_Å": {"C1–C3": 1.4, "C3–C5": 1.45, "C5–C7": 1.41, "C7–C9": 1.45, "C9–C11": 1.39}, "bader_charge_e": -0.59, "bader_charges_e": {"C1": -0.38, "C3": -0.07, "C5": -0.09, "C7": -0.1, "C9": -0.07, "C11": -0.12}, "work_function_eV": {"clean": 5.02, "with_it": 4.05}, "d_band_centre_of_the_bonded_atoms_when_clean_eV": -2.44, "largest_move_of_a_slab_atom_Å": 0.18, "wavenumbers_cm-1": "69 96 134 183 197 227 287 312 349 391 427 453 643 682 706 802 822 840 873 917 930 985 1111 1155 1204 1218 1235 1252 1380 1395 1456 1500 2832 2978 3003 3015 3025 3035 3130", "poses_and_their_eV_above_it_on_the_structures_mesh": [["C to 3 Cu; C to 1 Cu (×5)", 0.0], ["C to 3 Cu; C to 1 Cu (×5)", 0.03], ["C to 3 Cu; C to 1 Cu (×3)", 0.06], ["C to 3 Cu; C to 1 Cu (×3)", 0.12], ["C to 3 Cu; C to 1 Cu (×4)", 0.2]], "structure_Å": "C1 0.00 0.00 1.58; H2 0.90 0.48 2.02; C3 -0.32 -1.19 2.24; H4 0.40 -1.63 2.95; C5 -1.61 -1.85 2.20; H6 -1.62 -2.91 2.48; C7 -2.85 -1.19 2.12; H8 -2.85 -0.10 2.21; C9 -4.11 -1.88 2.25; H10 -4.06 -2.98 2.36; C11 -5.35 -1.27 2.35; H12 -5.42 -0.18 2.46; H13 -6.23 -1.85 2.62; Cu(s) -1.09 0.75 0.10; Cu(s) 0.23 -1.58 0.10; Cu(s) 1.47 0.67 0.00; Cu(s) -2.39 -1.58 0.04; Cu(s) -4.98 -1.55 0.17"}, "run_times": ["a search for a fragment's poses with the learned potential PET-MAD (77 atoms): 879 s on 16 vCPUs (Intel Xeon).", "relaxations with a learned potential, and not DFT (77 atoms): 15 s on one shared H100.", "rev-vdW-DF2 relaxation of a slab, 6 runs (64 to 77 atoms): 33 to 268 s each on 16 vCPUs (AMD EPYC, Intel Xeon).", "rev-vdW-DF2 single point on a slab, with a search for lower electronic states, 4 runs (64 to 77 atoms): 61 to 1,739 s each on 16 vCPUs (AMD EPYC, Intel Xeon).", "r²SCAN+rVV10 single point on a slab, with a search for lower electronic states, 2 runs (64 to 77 atoms): 156 to 740 s each on 16 vCPUs (AMD EPYC, Intel Xeon).", "optB88-vdW single point on a slab, with a search for lower electronic states, 2 runs (64 to 77 atoms): 51 to 77 s each on 16 vCPUs (AMD EPYC, Intel Xeon).", "RPBE single point on a slab, with a search for lower electronic states, 2 runs (64 to 77 atoms): 42 to 190 s each on 16 vCPUs (AMD EPYC, Intel Xeon).", "rev-vdW-DF2 force constants of an adsorbate by finite differences in the DFT code, 3 runs (77 atoms): 380 to 1,322 s each on 16 vCPUs (AMD EPYC, Intel Xeon)."]}